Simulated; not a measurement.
{"formula": "VP4O12", "space_group": "C2/c", "property": "relaxed structure and formation energy", "method": {"name": "r²SCAN+U (U = 1 eV on V)", "program": "dft", "known_error": "On oxides and halides with a U in our tests, it missed measured formation enthalpies by 0.03 eV per atom and volumes by 1% on average. Its competing phases and elements may have used any of our builds. Put on one zero, their energies agreed within 0.13 meV per atom in nine of ten, but about one magnetic run in fifty ended in another state."}, "notes": ["A learned potential took the relaxation's first steps, and DFT finished it. No distortion of lower symmetry was looked for, except any that an order of spins or orbitals brings, so the crystal may be unstable against one.", "The hull is built from a list of measured and predicted phases of these elements, in the same method. Most of those were relaxed by a learned potential and then loosely by DFT, which in a few left the potential's cell as it was.", "The energies of the metals with a U, and of O₂, F₂ and Cl₂, each have a shift that is fitted to measured formation enthalpies.", "A label such as P1 counts that element's sites, in the structure's order.", "The formation energy is relative to V's fitted energy, black P (measured enthalpies usually start from red P or else from white P, which lies higher) and O₂'s fitted energy.", "In our tests on six oxides and oxyhalides of Ti or V with one d electron, the gap in r²SCAN with a U was 0.1 to 0.7 eV too narrow in three, but about 0.8 too wide in the three whose measured gaps are only 0.1 to 0.2 eV.", "r²SCAN+U can choose the wrong magnetic order, or give one to a crystal that really has none.", "A U can give moments to a compound with one d electron that really has none, as it does the metal SrVO₃, and VO₂, whose ions really pair."], "caution": "Some of these results are doubtful; see the notes after them.", "values": {"formation_energy_eV_per_atom": -2.335, "energy_above_hull_meV_per_atom": 29, "band_gap_eV": 1.44, "gap_is_direct": false, "least_direct_gap_eV": 1.46, "density_g_per_cm3": 2.8, "volume_Å3_per_atom": 12.78, "magnetic_order": "antiferromagnetic", "kind_of_order_is_decided_in_this_method": false, "net_moment_μB_per_formula_unit": 0.0, "dimensions_of_bonding": 3, "is_polar": false, "nearest_neighbours_Å": {"P–O": 1.45, "V–O": 1.85}, "neighbours": {"V": "6 O (2 at 1.85, 2 at 1.96 and 2 at 1.97 Å) [VO₆ octahedron, angles 86 to 97°]", "P1 and P2": "4 O at 1.45 to 1.61 Å", "O1, O2 and O7": "2 P at 1.57 to 1.61 Å (126 to 135° apart)", "O3": "1 P at 1.45 Å", "O4, O5 and O6": "1 P at 1.50 to 1.55 Å and 1 V at 1.85 to 1.97 Å (P–O–V 130 to 141°)"}, "lowest_mixture_of_other_formulas": [{"formula": "VP2O7", "space_group": "P-1", "share_of_atoms": 0.588, "formation_energy_eV_per_atom": -2.462, "structure_is_from": "Alexandria"}, {"formula": "P2O5", "space_group": "Pnma", "share_of_atoms": 0.412, "formation_energy_eV_per_atom": -2.224, "structure_is_from": "the Materials Project"}], "energy_above_that_mixture_meV_per_atom": 29}, "structure": {"cell": {"a": 9.253, "b": 13.603, "c": 7.477, "beta": 112.54}, "sites": [["V", "4e", 0, 0.1365, 0.25], ["P", "8f", 0.0509, 0.3373, 0.0918], ["P", "8f", 0.1376, 0.0786, 0.6992], ["O", "4e", 0, 0.391, 0.25], ["O", "4e", 0, 0.8743, 0.25], ["O", "8f", 0.0633, 0.3465, 0.604], ["O", "8f", 0.1073, 0.2341, 0.1791], ["O", "8f", 0.1197, 0.031, 0.1905], ["O", "8f", 0.1441, 0.1259, 0.5212], ["O", "8f", 0.212, 0.3933, 0.1211]], "relaxed_in": "r²SCAN+U (U = 1 eV on V)", "before_relaxation": {"source": "a calculated one from the Alexandria database", "space_group": "C2/c", "cell": {"a": 9.442, "b": 13.894, "c": 7.733, "beta": 111.25}, "sites": [["V", "4e", 0, 0.1325, 0.25], ["P", "8f", 0.0603, 0.3323, 0.1032], ["P", "8f", 0.1339, 0.0804, 0.6942], ["O", "4e", 0, 0.3854, 0.25], ["O", "4e", 0, 0.8735, 0.25], ["O", "8f", 0.0425, 0.3419, 0.5891], ["O", "8f", 0.113, 0.2304, 0.1884], ["O", "8f", 0.1212, 0.0282, 0.1944], ["O", "8f", 0.1355, 0.1243, 0.5162], ["O", "8f", 0.2194, 0.3885, 0.1385]]}}, "notes_on_the_results": {"notes": ["The lowest orders that were compared lie within 1 meV per magnetic atom of each other, so in this method the crystal would order only below about 10 K, if at all, unless other pairs of spins couple more strongly.", "Through its 6 O, V shares corners with 6 P. Through its 4 O, P1 shares corners with 1 V and 2 P (P–O–P 126 to 135°). Through its 4 O, P2 shares corners with 2 V and 2 P (P–O–P 133 to 135°).", "Another structure of this formula, one from the Materials Project in space group Pbcn, lies 10 meV per atom below the crystal. That structure has a formation energy of −2.345 eV per atom and 13.8 Å³ per atom, and is listed with 68 atoms in its primitive cell. On its own mesh of k-points, that structure's gap is 1.2 eV in r²SCAN+U (a full calculation may find another magnetic order, and a gap that differs by about 1 eV).", "The magnetic order is undecided, since the lowest states are too close to rank with confidence.", "The gap depends on the order: in r²SCAN+U and on the same k-points, another state, with a net moment of 1.0 μB per formula unit, has a gap that is 0.15 eV narrower.", "Occupations of the d shells' natural orbitals, out of 1 for each spin, with U = 1 eV on V: V, majority 0.98, 0.33, 0.31, 0.22, 0.19 and minority 0.29, 0.27, 0.18, 0.16, 0.11.", "The electrons with a U may settle in several states, and this is the lowest that a search found in this cell.", "The band gap is indirect, from the zone-boundary point k = (0, 1, 0.5) to Γ. The least direct gap lies at a point near k = (0.5, 0, −0.5). Here k is in the reciprocal axes of the conventional cell."]}, "run_times": {"relaxation_and_ground_state": ["The learned potential PET-OMat, first guess at the structure, which DFT may not use (34 atoms): 16 s on 4 vCPUs (Intel Xeon).", "r²SCAN+U single point, 19 runs (spin-polarised): from 7 s (34 atoms, 24 k-points, light settings) to 47 s (34 atoms, 96 k-points) on 16 vCPUs, summing to 6.9 min.", "r²SCAN+U single point (34 atoms, 3×3×3 k-mesh, light settings): 13 s on 4 vCPUs (Intel Xeon).", "r²SCAN+U search for the lowest filling of the orbitals, 2 runs (34 atoms, spin-polarised, light settings): 77 s (8 k-points) and 5.5 min (9 k-points) on 4 vCPUs (Intel Xeon).", "r²SCAN+U relaxation, 2 runs (34 atoms, 3×3×3 k-mesh, spin-polarised): 10 s (2 steps) and 33 s (10 steps) on 16 vCPUs (AMD EPYC).", "r²SCAN+U single point with band energies, 2 runs (34 atoms, 96 k-points, spin-polarised): 47 s (bands at 66 k-points) and 61 s (bands at 79 k-points) on 16 vCPUs (AMD EPYC).", "Together these used 3.0 vCPU-hours."]}}